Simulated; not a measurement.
{"formula": "KAc2AlO5", "space_group": "I4/mcm", "property": "Bader charges", "method": {"name": "r²SCAN, with Bader's analysis of the density", "program": "our DFT code", "known_error": "In our tests on over 100 crystals, our DFT code's and VASP's mean charges of an element differed by 0.01 e in the median, and by about 0.3 e at most, in perchlorates, where our DFT code's match a calculation with all the electrons."}, "notes": ["Sites are numbered by element in the order of the structure's list, and are given only where an element's atoms differ by 0.05 e or more.", "A Bader charge is not an oxidation state: in a salt it's usually smaller, and in an alloy it also counts how the atoms share the space.", "Our own script averages the atoms' charges, and gives any maximum of the density on a bond between two like atoms of a non-metal or metalloid to those atoms.", "The values leave out spin–orbit coupling.", "The remaining notes are on the crystal's structure and ground state.", "The gap in r²SCAN is typically 20 to 30% too narrow, by our tests.", "With spin–orbit coupling a gap in r²SCAN is usually too narrow, so it needn't be nearer the real one than the gap without."], "values": {"mean_charges_e": {"K": 0.83, "Al": 2.53, "Ac": 2.24, "O": -1.57}, "charges_of_unlike_sites_e": {"O1": -1.47, "O2": -1.59}, "mean_basin_volumes_Å3": {"K": 18.1, "Al": 3.6, "Ac": 21.1, "O": 16.0}}, "structure": {"cell": {"a": 7.22, "c": 11.052}, "sites": [["K", "4a", 0, 0, 0.25], ["Al", "4b", 0, 0.5, 0.25], ["Ac", "8h", 0.1851, 0.6851, 0], ["O", "4c", 0, 0, 0], ["O", "16l", 0.1293, 0.6293, 0.3567]], "relaxed_in": "r²SCAN", "starting_structure": "a calculated one from the Alexandria database"}, "ground_state": {"method": "r²SCAN", "program": "our DFT code", "energy_above_hull_meV_per_atom": 43, "magnetic_order": "none"}, "run_times": {"this_property": ["Our DFT code, r²SCAN single point with Bader charges (18 atoms, 5×5×5 k-mesh): 36 s on 4 vCPUs (Intel Xeon)."]}}